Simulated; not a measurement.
{"formula": "CuFeAsO6", "space_group": "C2/c", "property": "Bader charges", "method": {"name": "r²SCAN+U (U = 3 eV on Cu and 2.5 eV on Fe), with Bader's analysis of the density", "program": "our DFT code", "known_error": "In our tests on over 100 crystals, our DFT code's and VASP's mean charges of an element differed by 0.01 e in the median, and by about 0.3 e at most, in perchlorates, where our DFT code's match a calculation with all the electrons."}, "notes": ["Sites are numbered by element in the order of the structure's list, and are given only where an element's atoms differ by 0.05 e or more.", "A Bader charge is not an oxidation state: in a salt it's usually smaller, and in an alloy it also counts how the atoms share the space.", "Our own script averages the atoms' charges, and gives any maximum of the density on a bond between two like atoms of a non-metal or metalloid to those atoms.", "The remaining notes are on the crystal's structure and ground state.", "In our tests on ten oxides and oxychlorides of divalent Cu, the gap in r²SCAN with a U missed measured ones by 0.4 eV on average, and was from 1.0 too narrow to 0.4 too wide.", "r²SCAN+U can choose the wrong magnetic order, or give one to a crystal that really has none.", "Where Cu is beyond divalent, the gap and the moments can be false: r²SCAN with a U gave both to LaCuO₃, whose films are paramagnetic metals (Wang et al., arXiv:2504.07369, 2025).", "With a U, an order of the d orbitals can distort a crystal far more than it really does."], "caution": "The crystal's structure or ground state is in some doubt; see the notes after the results.", "structure": {"cell": {"a": 4.913, "b": 8.123, "c": 8.956, "beta": 96.36}, "sites": [["Cu", "4a", 0, 0, 0], ["Fe", "4e", 0, 0.3332, 0.25], ["As", "4e", 0, 0.668, 0.25], ["O", "8f", 0.1106, 0.4998, 0.1377], ["O", "8f", 0.1585, 0.1802, 0.6358], ["O", "8f", 0.1676, 0.1779, 0.1366]], "relaxed_in": "r²SCAN+U (U = 3 eV on Cu and 2.5 eV on Fe)", "starting_structure": "a calculated one from the Alexandria database"}, "values": {"mean_charges_e": {"Cu": 1.37, "Fe": 1.99, "As": 2.89, "O": -1.04}, "charges_of_unlike_sites_e": {"O1": -1.0, "O2": -1.06, "O3": -1.07}, "mean_basin_volumes_Å3": {"Cu": 9.4, "Fe": 6.2, "As": 5.7, "O": 11.3}}, "ground_state": {"method": "r²SCAN+U", "program": "our DFT code", "energy_above_hull_meV_per_atom": 140, "magnetic_order": "antiferromagnetic", "kind_of_order_is_decided_in_this_method": false}, "notes_on_the_results": {"notes": ["The remaining notes are on the crystal's structure and ground state.", "The crystal's relaxation began in space group P-31c with 18 atoms in the primitive cell, and didn't keep that symmetry.", "The magnetic order is undecided, since the lowest states are too close to rank with confidence.", "Against the structure on which the magnetic orders were first compared, the lowest one's relaxation strains the crystal by up to 5.4% and shifts atoms by up to 0.11 Å."]}, "run_times": {"this_property": ["Our DFT code, r²SCAN+U single point with Bader charges (36 atoms, 128 k-points, spin-polarised): 88 s on 16 vCPUs (AMD EPYC)."]}}